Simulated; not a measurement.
{"fragment": "PO", "formula": "PO", "face": "NbSi₂(10-12)", "about": "Part of a survey of atoms and small clusters of C, B, Si and P, some with N or O, which a precursor or co-reactant might leave in the thermal atomic layer deposition of NbSi2 on itself. The slab was cut from the crystal at rev-vdW-DF2's lattice (a = 4.810, c = 6.607 Å), and is 7.6 Å thick, with its lowest 52% of atoms held and Si outermost. In rev-vdW-DF2 it had the lowest surface energy, by only 1 to 3%, of 24 endings of 6 low-index faces that aren't polar, each in its smallest cell, at chemical potentials midway between those of the film's equilibria with its two neighbouring solids. In rev-vdW-DF2's tests of this slab with Cl, CO and an adatom, a finer k-mesh than the energies' moved an energy of adsorption by up to 0.006 eV (0.5%), a wider cell (where the site was the same) by 0.01 eV (1.0%), and more held layers by 0.03 eV (2.5%), where the percentages are of those energies' mean size.", "method": "Plane-wave PAW DFT. rev-vdW-DF2 made the structures and vibrations, from starts that learned potentials proposed, and r²SCAN+rVV10, optB88-vdW and RPBE are single points on those structures. optB88-vdW is close kin to rev-vdW-DF2, so their agreement shows little, and RPBE has no dispersion, so it binds large fragments too weakly. A star marks what is adsorbed. Each fragment is alone in its cell on a clean face, where a film that grows is crowded and rough. Energies are electronic, with no zero-point energy unless they say so. The slab is Nb27Si60, with its lowest 45 atoms held, in a cell of 1.53 nm² by 22.5 Å, with a dipole correction. Its k-mesh is 2×2 shifted for structures and 3×3 shifted for energies, which are extrapolated from a Gaussian smearing of 0.2 eV. Each energy had a search for lower electronic states. rev-vdW-DF2's also tested for a magnet, and the other methods have spin only where it found one. Free molecules and solids were relaxed in rev-vdW-DF2 too, in cells and meshes of their own, and each method has one cutoff for them and the slab. Atoms count as bonded within 1.22 times the sum of their covalent radii plus 0.1 Å, and hollows of different stacking aren't told apart. Wavenumbers are with the slab held still, so by the reduced mass the stretch of a bond to one of its atoms is too low, by up to about half where that atom is much the lighter.", "search": "The learned potential PET-MAD relaxed 40 starts, which were made by docking it at random sites. It then tried 16 changes to the lowest. Another learned potential relaxed 48 more starts. DFT relaxed 5 of the proposed structures.", "known_errors": ["Against 9 binding energies of H, O and small molecules on Ru, Rh and Ir, derived from measurements, the mean absolute error was 0.33 eV (29% of the mean size) in rev-vdW-DF2, 0.49 (43%) in r²SCAN+rVV10, 0.33 (29%) in optB88-vdW and 0.29 (25%) in RPBE. In rev-vdW-DF2, all of them were too strong. RPBE's error is mostly that of NH₃ and two alkanes, which it binds too weakly or not at all. In rev-vdW-DF2, 7 differences between them of over 0.2 eV (0.61 on average) were 25% off, and 100% had the right sign. So rev-vdW-DF2 missed our pass mark (0.2 eV and 25%, with differences under 50% off and 85% right in sign). Trends between faces are barely tested. No measured case had a halogen, a precursor or a large ligand, or was on Mo or a compound.", "No measured case had B, Si, P, a bare cluster or a C–C scission, and the error in an energy of formation grows with each atom.", "A random 75 early fragments were searched again, about three times as hard and from another seed. In rev-vdW-DF2 that found a state over 0.1 eV lower (3% of a mean formation energy) in 6 of them, by at most 0.8 eV. The larger ones among them had had about 50 to 65 starts on PET-MAD, where later ones have 112."], "first_starts_that_became_something_else_on_PET-MAD": {"O* + P*": 7}, "formation_energy_eV": {"reaction": "H2O(g) + PH3(g) → PO* + 2.5 H2(g)", "rev-vdW-DF2": -1.34, "r²SCAN+rVV10": -1.2, "optB88-vdW": -1.38, "RPBE": -0.55, "range": "0.83 eV, 74% of their mean size (0.18 eV without RPBE)", "signs": "agree"}, "in_rev-vdW-DF2": {"bonded": "O to 1 Nb and 1 Si; P to 2 Nb and 1 Si", "bonds_to_the_slab_Å": {"O1–Si(s)": [1.75], "O1–Nb(s)": [2.25], "P2–Si(s)": [2.27], "P2–Nb(s)": [2.67, 3.15]}, "own_bonds_Å": {"O1–P2": 1.79}, "bader_charge_e": -1.47, "bader_charges_e": {"O1": -1.46, "P2": -0.01}, "work_function_eV": {"clean": 4.98, "with_it": 4.98}, "d_band_centre_of_the_bonded_atoms_when_clean_eV": 0.62, "largest_move_of_a_slab_atom_Å": 0.16, "wavenumbers_cm-1": "173 200 296 331 430 503", "poses_and_their_eV_above_it_on_the_structures_mesh": [["O to 1 Nb and 1 Si; P to 2 Nb and 1 Si", 0.0], ["O to 1 Nb and 1 Si; P to 1 Nb and 1 Si", 0.16], ["O to 2 Nb; P to 2 Nb and 2 Si", 0.23], ["O to 1 Nb and 1 Si; P to 1 Nb and 2 Si", 0.3]], "structure_Å": "O1 0.00 0.00 0.97; P2 -0.52 1.71 1.12; Nb(s) 1.51 0.12 -0.70; Si(s) -0.90 -1.10 -0.05; Nb(s) 0.16 2.94 -1.14; Si(s) -2.25 1.87 -0.33"}, "doubts": ["Some of these results are doubtful; see the notes after them."], "notes_on_the_results": {"doubts": ["In DFT 1 of its 5 starts didn't stay whole, and the lowest of those became O* + P*, so this minimum may be a high and short-lived one, whose energy is no guide to how strongly the face binds it."]}, "run_times": ["a search for a fragment's poses with the learned potential PET-MAD (89 atoms): 333 s on 16 vCPUs (Intel Xeon).", "relaxations with a learned potential, and not DFT (89 atoms): 8 s on one shared H100.", "rev-vdW-DF2 relaxation of a slab, 6 runs (87 to 89 atoms): 33 to 290 s each on 16 vCPUs (AMD EPYC, Intel Xeon).", "rev-vdW-DF2 single point on a slab, with a search for lower electronic states, 3 runs (87 to 89 atoms): 16 to 202 s each on 16 vCPUs (AMD EPYC).", "r²SCAN+rVV10 single point on a slab, with a search for lower electronic states, 2 runs (87 to 89 atoms): 126 to 167 s each on 16 vCPUs (AMD EPYC, Intel Xeon).", "optB88-vdW single point on a slab, with a search for lower electronic states, 2 runs (87 to 89 atoms): 36 to 105 s each on 16 vCPUs (AMD EPYC, Intel Xeon).", "RPBE single point on a slab, with a search for lower electronic states, 2 runs (87 to 89 atoms): 31 to 36 s each on 16 vCPUs (AMD EPYC).", "rev-vdW-DF2 force constants of an adsorbate by finite differences in the DFT code (89 atoms): 229 s on 16 vCPUs (Intel Xeon)."]}